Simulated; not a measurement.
{"formula": "CrU2S6", "space_group": "P2_1/c", "property": "plasma frequency and Fermi velocity", "method": {"name": "r²SCAN", "program": "The DFT code and BoltzTraP2 26.3.1", "known_error": "In our tests on 28 metals, its plasma frequencies missed the measured ones by 13% in the median and were mostly too high, most of all in the magnets Fe and FeSn, at 1.7 and 2.6 times the measured."}, "notes": ["BoltzTraP2 interpolated the bands from 3145 irreducible k-points. The sums over the Fermi surface are at 300 K, without spin–orbit coupling. The plasma frequency is Drude's, unscreened. All electrons are taken to have one mean free path λ, which isn't calculated. Correlations that make electrons heavier are left out.", "In reality an actinide's 5f bands are much changed by spin–orbit coupling and by correlation, which are left out, so these figures are only a rough guide wherever those bands reach the Fermi level.", "These are the figures of the magnetic order that is given, and can change much with that order.", "The remaining notes are on the crystal's structure and ground state.", "A partly filled 5f shell has several states in r²SCAN, and a calculation can end in one that is up to 0.1 eV per atom above the lowest, with another gap and another ranking of the magnetic orders.", "The ground state's moments on uranium are the spins alone, without the orbital moments that spin–orbit coupling brings. The real moments on uranium, and their order, may be quite different, or they may vanish.", "r²SCAN puts the filled 5f levels of uranium too high and the empty ones too low, which can close a gap, and then makes its magnetic order unreliable.", "Without a U, r²SCAN can turn an insulating sulfide or selenide with moments into a metal, as r²SCAN did GaV₄S₈ in our tests, though most such metals had no gap in HSE06 either.", "r²SCAN can give a metal moments that are too large, or that the real one lacks, and can choose the wrong order."], "values": {"plasma_frequency_eV": 0.82, "rms_fermi_velocity_1e5_m_per_s": 1.21, "resistivity_times_mean_free_path_1e-16_ohm_m2": 101, "lowest_plasma_frequency_eV": 0.43, "highest_plasma_frequency_eV": 1.06, "resistivity_times_mean_free_path_along_best_axis_1e-16_ohm_m2": 58.1, "resistivity_times_mean_free_path_along_worst_axis_1e-16_ohm_m2": 273, "spin_polarisation_of_current_percent": 95}, "structure": {"cell": {"a": 6.044, "b": 6.954, "c": 10.527, "beta": 124.05}, "sites": [["Cr", "2a", 0, 0, 0], ["U", "4e", 0.3034, 0.1195, 0.7525], ["S", "4e", 0.1136, 0.0388, 0.2525], ["S", "4e", 0.2167, 0.6913, 0.0622], ["S", "4e", 0.386, 0.1718, 0.0572]], "relaxed_in": "r²SCAN", "starting_structure": "a calculated one from the Alexandria database"}, "ground_state": {"method": "r²SCAN", "program": "dft", "energy_above_hull_meV_per_atom": 37, "magnetic_order": "ferromagnetic"}, "notes_on_the_results": {"notes": ["The plasma frequency is 1.06 eV along b, 0.84 at 9° from the normal to the ab plane and 0.43 at 9° from a, with a root mean square of 0.82.", "The resistivity times λ is 58.1 × 10⁻¹⁶ Ω m² along b, 112 at 12° from the normal to the ab plane and 273 at 12° from a, with a harmonic mean of 101.", "The mean plasma frequency is 0.81 eV for the majority spin and 0.13 eV for the minority spin, which add in squares. In these sums the two spins have 0.35 and 0.00 states per eV and atom. With one relaxation time, the current's spin polarisation is 95%, in favour of the majority spin."]}, "run_times": {"this_property": ["r²SCAN single point with band energies, 19 runs (18 atoms, 240 k-points, spin-polarised): from 39 s (bands at 164 k-points) to 3.3 min (bands at 320 k-points) on 16 vCPUs, summing to 35 min.", "BoltzTraP2, band interpolation and Boltzmann transport, 5 runs (18 atoms, 11 bands): from 4 s (63 irreducible k-points) to 53 s (3,145 irreducible k-points) on 4 vCPUs (AMD EPYC), summing to 74 s.", "Together these used 9.5 vCPU-hours."]}}